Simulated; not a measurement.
{"material": "Pd₅Bi₂ with In on 2 of 8 Bi sites", "family": "alloyed compounds of solder joints and wire bonds", "design": {"compound": "Pd5Bi2", "pad_additive": "none", "pad_percent": 40, "solder_additive": "In", "solder_percent": 30}, "formula": "Pd10Bi3In", "started_from": "a structure of the plain compound from a list of calculated crystals, which a learned potential may have relaxed", "space_group_of_that_start": "C2/m", "method": "r²SCAN, at 0 K, with the cell and atoms relaxed and without spin–orbit coupling", "check_against_measurements": {"summary": "For plain compounds the change of volume passed its check against diffraction, where differences between two missed by 1.6 percentage points (root mean square, 106 crystals), or 2.1 for those of Fe and Co (19). So did an additive's effect on it in alloys without Fe or Co, missing by 0.8 in 10 series. The heat was compared with calorimetry on 52 crystals, and on 11 additions, whose effects it missed by 3.7 kJ for each mole of atoms, against a bar of 2.5, and the energy above rivals is unchecked.", "properties": {"change of volume": {"bar": "missed, with an error in an additive's effect of 1.01 percentage points in alloys with Fe or Co, the only ones that missed, against a bar of 1 and 1.7 for predicting no change", "least_change_taken_as_resolved": "2.2 percentage points"}, "heat of reaction": {"bar": "missed, with an error in a change of 11 kJ for each mole of atoms, against a bar of 8 and 27 for predicting no change", "least_change_taken_as_resolved": "11.1 kJ/mol of atoms"}}}, "warnings": "The compound is in the lowest of the ordered structures that were tried, which isn't always the one that is known, and it may form only when hot or under pressure. Most measured compounds of Cu, Ni, Fe and Co give out more heat than is calculated, so a positive heat needn't mean that one doesn't form. The rivals are the elements and a list of binary compounds, calculated in the same way, with no solid solutions or ternary compounds. Phonons aren't tested.", "volume_change_on_forming_from_the_solid_elements_percent": -13.62, "heat_of_formation_kJ_per_mole_of_atoms": -31.5, "energy_above_its_rivals_kJ_per_mole_of_atoms": 1.17, "rivals_lowest_mixture_by_shares_of_the_atoms": {"Pd3In": 0.286, "Pd5Bi2": 0.667, "PdBi": 0.048}, "largest_move_of_an_atom_on_relaxing_angstrom": 0.11, "largest_strain_of_the_cells_shape_percent": 0.4, "passes_the_test_of_stability": true, "test_of_stability": "On relaxing, no atom moves by over 0.6 Å and the cell's shape strains by at most 12%. The crystal also lies at most 5 kJ for each mole of atoms above its rivals, or, if the compound without additives already lies above its own rivals, at most 5 kJ more than that.", "volume_cubic_angstrom_per_atom": 17.65, "density_g_per_cm3": 12.136, "structure_before_relaxing": {"cell_angstrom": [[7.6731, 0.0, 0.0], [-2.6032, 7.3391, 0.0], [-0.6472, -1.1466, 8.8223]], "symbols": ["Bi", "Bi", "Bi", "In", "Pd", "Pd", "Pd", "Pd", "Pd", "Pd", "Pd", "Pd", "Pd", "Pd", "Bi", "Bi", "In", "Bi", "Pd", "Pd", "Pd", "Pd", "Pd", "Pd", "Pd", "Pd", "Pd", "Pd"], "fractional_positions": [[0.30267, 0.50148, 0.59793], [0.19733, 0.99852, 0.90207], [0.76727, 0.50605, 0.86334], [0.73273, 0.99395, 0.63666], [0.58346, 0.12856, 0.895], [0.16755, 0.62245, 0.85601], [0.91654, 0.37144, 0.605], [0.33245, 0.87755, 0.64399], [0.3746, 0.3746, 0.8746], [0.1254, 0.1254, 0.6254], [0.06144, 0.25304, 0.34276], [0.43856, 0.24696, 0.15724], [0.51872, 0.25253, 0.61438], [0.98128, 0.24747, 0.88562], [0.80267, 0.00148, 0.09793], [0.69733, 0.49852, 0.40207], [0.26727, 0.00605, 0.36334], [0.23273, 0.49395, 0.13666], [0.08346, 0.62856, 0.395], [0.66755, 0.12245, 0.35601], [0.41654, 0.87144, 0.105], [0.83245, 0.37755, 0.14399], [0.8746, 0.8746, 0.3746], [0.6254, 0.6254, 0.1254], [0.56144, 0.75304, 0.84276], [0.93856, 0.74696, 0.65724], [0.01872, 0.75253, 0.11438], [0.48128, 0.74747, 0.38562]]}, "structure_after_relaxing": {"cell_angstrom": [[7.6526, -0.0004, 0.0197], [-2.5966, 7.3426, -0.02], [-0.6228, -1.163, 8.7959]], "symbols": ["Bi", "Bi", "Bi", "In", "Pd", "Pd", "Pd", "Pd", "Pd", "Pd", "Pd", "Pd", "Pd", "Pd", "Bi", "Bi", "In", "Bi", "Pd", "Pd", "Pd", "Pd", "Pd", "Pd", "Pd", "Pd", "Pd", "Pd"], "fractional_positions": [[0.30061, 0.49932, 0.59803], [0.19825, 0.99812, 0.90256], [0.76677, 0.50511, 0.86154], [0.72827, 0.9968, 0.63576], [0.58527, 0.12882, 0.89039], [0.1642, 0.62042, 0.85862], [0.91314, 0.36797, 0.60465], [0.33488, 0.87924, 0.64307], [0.3732, 0.37394, 0.87404], [0.12101, 0.12053, 0.61976], [0.06889, 0.248, 0.3404], [0.43411, 0.24479, 0.16231], [0.51261, 0.24875, 0.60575], [0.97641, 0.23308, 0.88005], [0.80175, 0.00188, 0.09744], [0.69939, 0.50068, 0.40197], [0.27173, 0.0032, 0.36424], [0.23323, 0.49489, 0.13846], [0.08686, 0.63203, 0.39535], [0.66512, 0.12076, 0.35693], [0.41473, 0.87118, 0.10961], [0.8358, 0.37958, 0.14138], [0.87899, 0.87947, 0.38024], [0.6268, 0.62606, 0.12596], [0.56589, 0.75521, 0.83769], [0.93111, 0.752, 0.6596], [0.02359, 0.76692, 0.11995], [0.48739, 0.75125, 0.39425]]}, "additives_sites": "One ordered arrangement, the lowest that the learned potential PET-MAD found on relaxing candidates. It also gave the starting volume.", "unused_percentage": "Where the design's additive is \"none\", nothing is added, and the percentage beside it has no effect.", "run_times": ["search of arrangements with the learned potential PET-MAD (28 atoms): 52 s on 16 vCPUs (Intel Xeon).", "r²SCAN relaxation of the cell (28 atoms): 490 s on 16 vCPUs (Intel Xeon).", "r²SCAN relaxation of the cell (28 atoms): 435 s on 60 vCPUs (Intel Xeon).", "r²SCAN bands in the DFT code (28 atoms): 146 s on 60 vCPUs (Intel Xeon)."]}